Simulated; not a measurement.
{"material": "amorphous Al₀.₉Mg₀.₁O₁.₄₅ on InP", "family": "amorphous insulators on silicon, germanium and other cubic channels", "design": {"channel": "InP", "host": "Al", "guest": "Mg", "share": 0.1, "nitrogen": 0}, "what": "one cell of amorphous Al₀.₉Mg₀.₁O₁.₄₅", "formula": "Al46Mg5O74", "method": "Quenched from the melt with the learned potential PET-MAD, which also gave the vibrations, and relaxed with its cell in r²SCAN (our DFT code). The gap with vibrations is from one snapshot, so its difference from the gap at rest is noisy. A gap is at Γ. It passes over one filled level for every 20 anions, and up to as many empty ones that are spread over fewer than ten atoms. Our DFT code is version 0.2.0, and VASP is version 6.6.1, in our patched build r10. PET-MAD gives forces in two ways, as the gradient of its energy and by a quicker direct prediction, which needn't agree with it. This cell was quenched with the gradient, and the glasses in the method's own check against measurements with the direct forces. The optical permittivity is from r²SCAN in VASP.", "check_against_measurements": {"summary": "This method failed its check, against internal photoemission from one group on 12 channels and photoemission from seven groups on silicon. Between channels, a change in the insulator's conduction edge over the channel's valence edge was 0.68 eV off (root mean square), where 0.5 was allowed and predicting no change gives 0.70. A change of insulator was 0.69 eV off for electrons, against 0.64, and 0.87 for holes, against 0.92. Without silica, both were about twice as far off as predicting no change. Against internal photoemission, the conduction edges of insulators other than silica lay 0.5 eV too low on silicon, on average, and 0.5 eV too high on germanium. Barriers for holes were 0.7 eV too high on average, and Al₂O₃'s and HfO₂'s on silicon 0.9 to 2.3 eV too high. Nine of the alloy channels weren't compared, SiGe among them. The channel's gap, which the barrier for electrons subtracts, is unchecked, as are the density, the permittivity and the bonds.", "properties": {}}, "caveats": ["By our own rule, a cell is partly crystallised if its cations' strongest Bragg peak is over half a perfect crystal's. Glassy ones have 0.15 to 0.4 of it, and some lie between.", "The hybrid's gaps of these glasses can miss those of real films by about 2 eV either way. Silica's is 9.9 eV against a measured 8.9 (Afanas'ev and Stesmans, 2000)."], "quench_ps": 13.8, "partly_crystallised": false, "density_g_cm3": 2.977, "optical_permittivity_zz": 2.71, "gap_ev": {"r2scan": 4.271, "hse06": 5.355, "dielectric_dependent_pbe0": 7.286, "dielectric_dependent_pbe0_with_vibrations": 6.952}, "cations": {"Al": {"anions_around": 4.37, "median_bond_angstrom": 1.801}, "Mg": {"anions_around": 5.0, "median_bond_angstrom": 2.043}}, "largest_force_left_ev_angstrom": 0.039, "structure_from_learned_potential": {"lattice_angstrom": [[11.259, 0.0, 0.0], [0.0, 11.259, 0.0], [0.0, 0.0, 11.259]], "sites_fractional": [["Al", 0.5252, 0.7785, 0.1592], ["O", 0.3423, 0.4614, 0.733], ["O", 0.1706, 0.2784, 0.7174], ["O", 0.4324, 0.8404, 0.5825], ["Al", 0.4101, 0.6867, 0.9722], ["O", 0.0261, 0.8056, 0.4811], ["O", 0.8195, 0.5733, 0.6311], ["Al", 0.4362, 0.5908, 0.7442], ["Mg", 0.967, 0.5533, 0.7288], ["Mg", 0.7842, 0.5278, 0.2476], ["Al", 0.835, 0.7961, 0.8532], ["O", 0.947, 0.7381, 0.7606], ["O", 0.8338, 0.348, 0.9993], ["Al", 0.1373, 0.269, 0.5384], ["O", 0.5559, 0.7414, 0.0113], ["Al", 0.488, 0.0124, 0.3392], ["O", 0.4107, 0.7395, 0.8193], ["O", 0.5933, 0.1181, 0.2841], ["O", 0.8789, 0.6638, 0.2024], ["O", 0.0449, 0.8168, 0.0912], ["O", 0.9402, 0.5224, 0.3995], ["Al", 0.257, 0.9233, 0.2613], ["O", 0.3364, 0.0605, 0.278], ["Al", 0.7954, 0.0366, 0.9909], ["O", 0.7196, 0.9311, 0.0842], ["Al", 0.7905, 0.7936, 0.1511], ["O", 0.5211, 0.6817, 0.4345], ["O", 0.0352, 0.9596, 0.6642], ["Al", 0.1745, 0.5528, 0.9429], ["O", 0.3908, 0.2314, 0.6319], ["Al", 0.705, 0.6072, 0.7272], ["Al", 0.8748, 0.1533, 0.5108], ["O", 0.6592, 0.7499, 0.2377], ["Al", 0.8088, 0.2769, 0.1385], ["Al", 0.3329, 0.0897, 0.5941], ["O", 0.4489, 0.4501, 0.4885], ["Al", 0.3233, 0.3075, 0.7506], ["Al", 0.3023, 0.3832, 0.1396], ["O", 0.6789, 0.2899, 0.7604], ["O", 0.3945, 0.6859, 0.1526], ["Al", 0.6846, 0.1388, 0.7319], ["Al", 0.8277, 0.5905, 0.4801], ["Al", 0.0197, 0.6668, 0.1438], ["O", 0.3322, 0.6531, 0.6278], ["O", 0.1246, 0.2686, 0.3701], ["Al", 0.0474, 0.7705, 0.6418], ["O", 0.2366, 0.1216, 0.9707], ["Al", 0.6446, 0.7696, 0.3911], ["O", 0.609, 0.2662, 0.4824], ["Al", 0.6059, 0.4154, 0.1128], ["O", 0.2731, 0.2345, 0.1657], ["O", 0.6789, 0.1046, 0.8913], ["O", 0.9835, 0.2566, 0.5512], ["O", 0.9113, 0.0108, 0.4593], ["Mg", 0.9666, 0.3432, 0.3683], ["O", 0.7253, 0.5272, 0.8601], ["Al", 0.0397, 0.2938, 0.807], ["O", 0.1995, 0.1156, 0.5191], ["Al", 0.3748, 0.728, 0.4791], ["O", 0.6907, 0.3457, 0.2259], ["O", 0.2836, 0.6116, 0.416], ["O", 0.2729, 0.9251, 0.1039], ["Al", 0.8943, 0.8647, 0.4112], ["O", 0.1313, 0.6698, 0.2501], ["Al", 0.9237, 0.0342, 0.745], ["O", 0.3052, 0.9901, 0.7119], ["Al", 0.1612, 0.9534, 0.7593], ["Al", 0.6136, 0.0432, 0.142], ["O", 0.7903, 0.751, 0.4516], ["O", 0.4538, 0.4062, 0.1172], ["O", 0.2394, 0.6981, 0.9754], ["O", 0.602, 0.915, 0.4269], ["O", 0.7439, 0.1429, 0.105], ["O", 0.698, 0.5344, 0.4128], ["O", 0.4199, 0.2739, 0.8717], ["O", 0.1188, 0.9433, 0.9047], ["O", 0.0684, 0.2926, 0.9668], ["O", 0.5702, 0.5753, 0.6554], ["O", 0.277, 0.4453, 0.9953], ["O", 0.0821, 0.6182, 0.5984], ["O", 0.0457, 0.5422, 0.04], ["Mg", 0.0842, 0.6319, 0.4205], ["Al", 0.7698, 0.3754, 0.8538], ["O", 0.9336, 0.3594, 0.1922], ["Al", 0.1763, 0.8434, 0.0081], ["Al", 0.6731, 0.2373, 0.3492], ["Al", 0.4382, 0.4093, 0.9538], ["O", 0.8243, 0.2253, 0.38], ["O", 0.3553, 0.2869, 0.3921], ["O", 0.1315, 0.5292, 0.798], ["Al", 0.3395, 0.8116, 0.7037], ["Al", 0.305, 0.4457, 0.4139], ["O", 0.6783, 0.5487, 0.1002], ["O", 0.005, 0.1386, 0.8251], ["O", 0.2026, 0.4209, 0.5355], ["O", 0.3226, 0.8192, 0.3543], ["O", 0.2719, 0.4755, 0.2572], ["O", 0.1104, 0.9717, 0.2904], ["O", 0.5093, 0.9276, 0.2028], ["O", 0.4724, 0.5523, 0.9032], ["O", 0.9673, 0.0562, 0.0647], ["Al", 0.6808, 0.6439, 0.9672], ["Al", 0.5553, 0.1991, 0.9321], ["O", 0.6981, 0.7399, 0.804], ["O", 0.8529, 0.9531, 0.8605], ["Al", 0.2833, 0.6397, 0.2582], ["O", 0.6026, 0.3427, 0.9754], ["Al", 0.5367, 0.9557, 0.5634], ["O", 0.9203, 0.3916, 0.7894], ["Al", 0.3309, 0.0971, 0.0879], ["Al", 0.5676, 0.5446, 0.4979], ["Al", 0.2117, 0.5363, 0.6546], ["Al", 0.0839, 0.1155, 0.9649], ["O", 0.1843, 0.8046, 0.713], ["O", 0.4381, 0.0539, 0.4854], ["O", 0.8108, 0.7367, 0.9989], ["O", 0.585, 0.0373, 0.6778], ["O", 0.4909, 0.1109, 0.051], ["Al", 0.9808, 0.3944, 0.0445], ["O", 0.8795, 0.8871, 0.2542], ["Al", 0.002, 0.9482, 0.1775], ["O", 0.8194, 0.1074, 0.6553], ["Al", 0.2525, 0.197, 0.3187], ["Al", 0.4635, 0.2919, 0.5051], ["Mg", 0.0834, 0.9891, 0.4762]]}, "structure_after_r2scan": {"lattice_angstrom": [[11.357, -0.102, 0.12], [-0.102, 11.059, 0.084], [0.12, 0.084, 11.314]], "sites_fractional": [["Al", 0.5262, 0.7825, 0.1558], ["O", 0.3369, 0.4624, 0.7472], ["O", 0.168, 0.2779, 0.7189], ["O", 0.4184, 0.8486, 0.5699], ["Al", 0.411, 0.6964, 0.9691], ["O", 0.0239, 0.8028, 0.4833], ["O", 0.816, 0.5723, 0.6277], ["Al", 0.4345, 0.5947, 0.744], ["Mg", 0.959, 0.547, 0.7283], ["Mg", 0.7427, 0.5512, 0.2414], ["Al", 0.8351, 0.7935, 0.8541], ["O", 0.9437, 0.733, 0.7609], ["O", 0.8425, 0.3653, 0.0064], ["Al", 0.138, 0.2665, 0.5399], ["O", 0.5538, 0.7553, 0.0058], ["Al", 0.4906, 0.0201, 0.3401], ["O", 0.4106, 0.7457, 0.8135], ["O", 0.5932, 0.1288, 0.2794], ["O", 0.8733, 0.6587, 0.2011], ["O", 0.0517, 0.8152, 0.0972], ["O", 0.9455, 0.5189, 0.4082], ["Al", 0.2602, 0.9253, 0.2593], ["O", 0.3382, 0.0538, 0.3028], ["Al", 0.8016, 0.0357, 0.9939], ["O", 0.722, 0.9314, 0.0907], ["Al", 0.7915, 0.794, 0.1497], ["O", 0.5197, 0.6819, 0.4375], ["O", 0.0356, 0.9599, 0.6646], ["Al", 0.1715, 0.5567, 0.9441], ["O", 0.3876, 0.2327, 0.6353], ["Al", 0.7039, 0.6066, 0.7256], ["Al", 0.873, 0.1515, 0.5109], ["O", 0.6567, 0.7442, 0.2375], ["Al", 0.8133, 0.283, 0.14], ["Al", 0.3336, 0.0893, 0.5942], ["O", 0.4455, 0.4485, 0.4943], ["Al", 0.3196, 0.3023, 0.7558], ["Al", 0.3048, 0.379, 0.1422], ["O", 0.6643, 0.2735, 0.7738], ["O", 0.393, 0.6902, 0.1468], ["Al", 0.6879, 0.1221, 0.7377], ["Al", 0.8268, 0.5856, 0.4764], ["Al", 0.0187, 0.6628, 0.1529], ["O", 0.3314, 0.6514, 0.629], ["O", 0.1318, 0.2687, 0.3716], ["Al", 0.0452, 0.7668, 0.6426], ["O", 0.2403, 0.1361, 0.9511], ["Al", 0.6431, 0.7718, 0.3903], ["O", 0.6104, 0.2776, 0.4817], ["Al", 0.6036, 0.4089, 0.1045], ["O", 0.277, 0.2235, 0.1649], ["O", 0.686, 0.0919, 0.8956], ["O", 0.9857, 0.2504, 0.5493], ["O", 0.9113, 0.0091, 0.4587], ["Mg", 0.9712, 0.3419, 0.3672], ["O", 0.7213, 0.5261, 0.8581], ["Al", 0.0364, 0.2993, 0.8074], ["O", 0.2017, 0.1125, 0.5223], ["Al", 0.3718, 0.7245, 0.4765], ["O", 0.6938, 0.3556, 0.2238], ["O", 0.28, 0.6068, 0.4196], ["O", 0.274, 0.9407, 0.1002], ["Al", 0.896, 0.8618, 0.4102], ["O", 0.1299, 0.6597, 0.2548], ["Al", 0.9262, 0.0348, 0.746], ["O", 0.3059, 0.989, 0.7137], ["Al", 0.1596, 0.9528, 0.7576], ["Al", 0.6147, 0.0504, 0.1375], ["O", 0.7865, 0.7502, 0.4483], ["O", 0.4533, 0.39, 0.0997], ["O", 0.2417, 0.7036, 0.9716], ["O", 0.6002, 0.9188, 0.4246], ["O", 0.7514, 0.1461, 0.1041], ["O", 0.6943, 0.5347, 0.4133], ["O", 0.4268, 0.281, 0.8696], ["O", 0.1235, 0.9462, 0.9049], ["O", 0.0695, 0.2952, 0.9635], ["O", 0.5686, 0.5769, 0.6568], ["O", 0.2713, 0.4493, 0.0018], ["O", 0.0828, 0.6133, 0.6037], ["O", 0.048, 0.5454, 0.0454], ["Mg", 0.0873, 0.6243, 0.4271], ["Al", 0.761, 0.3708, 0.8669], ["O", 0.9484, 0.3398, 0.1931], ["Al", 0.1794, 0.8478, 0.0093], ["Al", 0.6751, 0.2456, 0.3497], ["Al", 0.4192, 0.4177, 0.9461], ["O", 0.8221, 0.2269, 0.3838], ["O", 0.3591, 0.2846, 0.3909], ["O", 0.1235, 0.5215, 0.8036], ["Al", 0.3352, 0.8135, 0.6994], ["Al", 0.3071, 0.4425, 0.416], ["O", 0.6548, 0.5551, 0.0936], ["O", 0.0037, 0.1401, 0.826], ["O", 0.205, 0.418, 0.5397], ["O", 0.3185, 0.8057, 0.341], ["O", 0.2872, 0.4757, 0.2579], ["O", 0.1137, 0.9719, 0.2899], ["O", 0.5113, 0.932, 0.2046], ["O", 0.4738, 0.5593, 0.9026], ["O", 0.9743, 0.0554, 0.0642], ["Al", 0.6714, 0.649, 0.9601], ["Al", 0.5675, 0.2054, 0.9156], ["O", 0.6977, 0.7405, 0.8038], ["O", 0.8597, 0.9505, 0.8643], ["Al", 0.2841, 0.6457, 0.2618], ["O", 0.6308, 0.3339, 0.9767], ["Al", 0.5359, 0.9571, 0.5616], ["O", 0.9084, 0.3819, 0.7861], ["Al", 0.3343, 0.1043, 0.0633], ["Al", 0.5656, 0.5424, 0.5015], ["Al", 0.2091, 0.5319, 0.6601], ["Al", 0.0869, 0.1193, 0.9601], ["O", 0.1812, 0.803, 0.7103], ["O", 0.4514, 0.071, 0.4913], ["O", 0.8052, 0.7355, 0.9989], ["O", 0.5895, 0.0204, 0.6825], ["O", 0.4945, 0.1142, 0.0402], ["Al", 0.9886, 0.3936, 0.0503], ["O", 0.8833, 0.8842, 0.2539], ["Al", 0.0067, 0.9496, 0.1788], ["O", 0.8206, 0.1029, 0.6573], ["Al", 0.2562, 0.1911, 0.3219], ["Al", 0.4637, 0.2862, 0.5045], ["Mg", 0.0814, 0.9904, 0.4765]]}, "run_times": ["r²SCAN and HSE06 on the channel's crystal in our DFT code (8 atoms): 28 s on 16 vCPUs (AMD EPYC).", "melt and quench of the insulator on the channel with PET-MAD, 10 runs (274 atoms): 1,284 to 1,619 s each on 16 vCPUs (AMD EPYC).", "r²SCAN relaxation of the stack in our DFT code, 10 runs (274 atoms): 150 to 341 s each on 16 vCPUs (AMD EPYC, Intel Xeon).", "melt, quench and vibrations of the glass with PET-MAD, on its energy's gradient, 6 runs (125 atoms): 2,507 to 2,859 s each on 4 vCPUs (Intel Xeon).", "r²SCAN relaxation of the glass in our DFT code, 6 runs (125 atoms): 58 to 301 s each on 16 vCPUs (AMD EPYC, Intel Xeon).", "levels of the glass in our DFT code, once with HSE06 and twice with dielectric-dependent PBE0, 6 runs (125 atoms): 125 to 426 s each on 16 vCPUs (AMD EPYC, Intel Xeon)."]}